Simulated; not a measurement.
{"material": "amorphous Zr oxynitride with 45% N", "nominal_atomic_percent": {"N": 27.91, "O": 34.11, "Zr": 37.98}, "how_its_cells_were_made": "The learned potential PET-MAD-S 1.6 cooled 6 melts of about 100 atoms (starting temperature 3900 to 4300 K) at 87 to 280 K/ps, with its pressure corrected to DFT's, to 45% of their starting temperature, and then to 300 K in a few ps. VASP, in r²SCAN+rVV10 without spin, then relaxed each glass's atoms and volume at 0 K. Springs kept the hot anions from pairing. So fast a quench leaves more disorder than a real glass has, and the composition may really crystallise or unmix.", "cell": "Number 5 of 6. One cell's values scatter about the glass's.", "atoms_in_the_cell": {"N": 28, "O": 34, "Zr": 38}, "structure": {"method": "A learned potential's quench, last relaxed in r²SCAN+rVV10 by our DFT code.", "cubic_cell_side_angstrom": 10.878, "positions_angstrom": {"N": [[7.56, 0.19, 0.64], [7.24, 9.0, 5.36], [9.33, 5.48, 9.02], [0.93, 8.65, 0.33], [2.19, 5.57, 8.65], [1.85, 10.85, 5.37], [7.6, 6.33, 6.29], [2.16, 3.92, 2.49], [2.34, 9.41, 2.99], [4.78, 8.32, 2.71], [9.37, 5.97, 0.86], [2.01, 1.12, 2.14], [9.82, 8.26, 5.81], [9.97, 0.86, 2.39], [6.71, 5.4, 0.71], [10.05, 0.08, 5.23], [10.34, 8.96, 2.78], [7.44, 2.94, 0.69], [8.89, 10.63, 8.59], [4.41, 8.9, 5.33], [9.73, 2.64, 9.68], [7.66, 1.23, 6.18], [10.81, 0.3, 10.71], [4.14, 0.33, 7.4], [4.7, 6.3, 7.04], [10.72, 3.03, 4.52], [3.66, 7.33, 0.24], [3.91, 4.24, 0.04]], "O": [[6.0, 8.83, 8.33], [3.15, 8.15, 8.35], [8.61, 8.09, 8.65], [2.78, 1.42, 10.09], [7.62, 2.85, 3.28], [0.38, 5.74, 6.31], [10.32, 1.78, 7.36], [2.68, 2.42, 4.78], [5.31, 3.58, 5.72], [2.72, 5.44, 5.07], [6.23, 5.77, 9.13], [7.42, 0.21, 3.35], [1.13, 5.9, 0.37], [4.71, 2.94, 8.51], [7.23, 5.83, 3.34], [7.15, 3.47, 8.28], [1.86, 2.55, 7.62], [8.94, 8.81, 0.15], [4.62, 2.64, 2.72], [4.67, 9.9, 10.38], [1.89, 8.12, 5.71], [7.38, 8.36, 2.81], [1.31, 3.29, 10.32], [9.95, 6.08, 3.62], [0.39, 7.82, 8.47], [5.09, 0.72, 4.79], [6.54, 0.84, 8.79], [10.05, 3.47, 1.41], [1.56, 6.63, 2.99], [4.35, 5.74, 2.93], [5.15, 1.89, 0.25], [1.12, 10.49, 8.27], [6.47, 8.0, 10.8], [4.78, 10.88, 2.3]], "Zr": [[5.58, 1.62, 6.54], [0.53, 2.55, 2.64], [3.18, 0.53, 3.86], [3.9, 3.91, 4.15], [8.12, 6.66, 10.25], [5.84, 9.73, 3.94], [0.63, 1.56, 9.18], [10.84, 7.17, 1.76], [8.55, 9.84, 2.03], [7.29, 9.84, 9.79], [2.7, 9.87, 7.04], [0.69, 10.38, 1.62], [2.95, 5.49, 1.37], [6.29, 4.96, 7.1], [9.17, 1.63, 0.51], [6.38, 1.6, 1.98], [4.56, 0.75, 9.37], [3.28, 2.43, 1.03], [3.22, 7.74, 3.97], [8.79, 1.56, 4.4], [8.34, 7.29, 4.58], [9.74, 6.75, 7.48], [0.36, 9.33, 4.7], [0.89, 1.75, 5.96], [5.83, 8.01, 6.54], [6.06, 6.81, 2.03], [2.87, 3.71, 9.0], [3.77, 9.3, 1.29], [8.72, 10.01, 6.49], [8.14, 4.5, 1.98], [10.43, 9.44, 9.53], [6.03, 3.81, 10.28], [0.65, 5.16, 4.46], [1.85, 7.32, 9.88], [10.47, 4.51, 10.42], [2.58, 6.49, 6.92], [8.42, 1.85, 8.16], [4.96, 7.42, 9.48]]}}, "density": {"method": "The volume that VASP's r²SCAN+rVV10 gave after the learned potential's quench.", "known_error": "It was 4% from the measured density (root mean square) in 45 oxide glasses and dense films.", "g_per_cm3": 5.68}, "thermal_conductivity": {"method": "Calculated by the harmonic theory of Allen and Feldman, in r²SCAN+rVV10 without spin, by our plane-wave PAW DFT code. That relaxed the cell's atoms again at its volume, to 0.003 eV/Å, and found its force constants by perturbation theory, at 500 eV and Γ. They were interpolated to 4×4×4 wavevectors, with the long-ranged forces of the Born charges. A mode's diffusivity sums its couplings to the others by the heat flux, and we gave that sum's delta function a Gaussian's standard deviation of 1.1 meV, which is four spacings of the lower half of the modes. The modes have Bose–Einstein statistics, and the structure is frozen at every temperature. Anharmonicity, the long free paths of sound waves, any electrons' heat and a film's interfaces are left out.", "known_error": "It usually reads low, and it failed its check on films. For about 55 bulk oxide glasses at room temperature, it gave a median 0.8 of the measured value, and 0.65 to 1.1 for eight in ten. About a quarter of those were measured as diffusivities, which we multiplied by our own heat capacities. For 19 oxide and nitride films the median was 0.8 too, but that range was 0.5 to 1.6, and it predicted the changes between one laboratory's films no better than assuming none. In–Zn and In–Ga–Zn oxides read 0.45 to 0.75, and no oxide of Hf or Zr could be checked. Other temperatures are nearly unchecked, and the cold values can be much lower still, as Si₃N₄'s was at 100 K.", "at_300_k_w_per_m_k": 1.06, "along_x_y_and_z_at_300_k_w_per_m_k": [1.12, 1.04, 1.02], "by_temperature_w_per_m_k": {"100 K": 0.523, "150 K": 0.737, "200 K": 0.886, "250 K": 0.989, "300 K": 1.06, "400 K": 1.15, "500 K": 1.2, "600 K": 1.23}}, "dielectric_response": {"method": "Perturbation theory in r²SCAN+rVV10 by our DFT code, on a shifted 2×2×2 mesh, with the ions' part from the harmonic modes at Γ. One soft mode can dominate that part in a cell.", "known_error": "These weren't themselves checked against measurements. In 356 oxide cells both constants were a median 2% above those of a method in VASP, whose static constant erred by about 25% against measured oxides. That one was 1.6 to 1.8 times too high for five of nine films with much La or Zr, and only 0.4 to 0.6 of the four highest measured constants, those of Nb₂O₅, SrTa₂O₆, LaLuO₃ and a bismuth borate.", "electronic_dielectric_constant": 6.46, "static_dielectric_constant": 29.0, "mean_born_charges_e": {"N": -3.49, "O": -2.82, "Zr": 5.09}}, "notes_on_the_results": {"remarks": ["4 of the 6 melts showed Bragg peaks at first, and ended amorphous only when cooled again, faster."]}, "run_times": ["r²SCAN+rVV10 relaxation, perturbation theory with a field and Allen–Feldman sums in our DFT code (100 atoms): 565 s on 16 vCPUs (AMD EPYC)."]}